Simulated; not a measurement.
{"formula": "RbKSn2Bi2", "space_group": "P3m1", "property": "spin–orbit splittings at the band edges", "method": {"name": "r²SCAN with spin–orbit coupling", "program": "dft", "known_error": "In our tests on 11 semiconductors with no atom heavier than tellurium, r²SCAN's split-off energies were typically 5% under the measured ones (in Carrier and Wei, arXiv:cond-mat/0403409), while its gaps are usually too narrow, and its spin splittings have had only one test against measurement (Sakano et al., arXiv:1205.3005)."}, "notes": ["The bands, and so the gap, were made self-consistent with spin–orbit coupling, with no atom moved.", "The ground state's gap with the coupling is from another run, whose band edges were sought in another way.", "Coordinates of k are in the reciprocal axes of the conventional cell.", "The remaining notes are on the crystal's structure and ground state.", "The ground state's two gaps alone don't show whether spin–orbit coupling has inverted the bands.", "Without spin–orbit coupling, the gap in r²SCAN+rVV10 of a compound of Pb, Bi or Po can be far wider than the real one, as it is in PbTe and Bi₂Te₃."], "caution": "Some of these results are doubtful; see the notes after them.", "values": {"r²SCAN_gap_without_the_coupling_eV": 0.14, "r²SCAN_gap_with_the_coupling_eV": 0.11, "valence_top_at": "near k = (0.05, 0, 0)", "conduction_bottom_at": "near k = (0.01, 0, 0)", "valence_spin_splitting_meV": 120, "conduction_spin_splitting_meV": 6, "conduction_spin_splitting_coefficient_α_eV_Å": 0.17}, "structure": {"cell": {"a": 4.511, "c": 13.246}, "sites": [["Rb", "1a", 0, 0, 0], ["K", "1b", "1/3", "2/3", 0.4997], ["Sn", "1c", "2/3", "1/3", 0.3096], ["Sn", "1c", "2/3", "1/3", 0.7966], ["Bi", "1a", 0, 0, 0.6861], ["Bi", "1b", "1/3", "2/3", 0.1991]], "relaxed_in": "r²SCAN+rVV10", "starting_structure": "a calculated one from the Open Quantum Materials Database"}, "ground_state": {"method": "r²SCAN+rVV10", "program": "dft", "energy_above_hull_meV_per_atom": 0, "magnetic_order": "none"}, "notes_on_the_results": {"notes": ["In so narrow a gap the coupling may have inverted the bands, which this calculation doesn't check.", "Without the coupling, neither edge is a threefold level that lies clear of the other bands, so no split-off energy is given.", "Spins at the valence edge: the band's two branches lie 118 meV apart. The edge lies 0.084 Å⁻¹ from Γ, where time reversal makes them meet, and 307 meV higher than the band there. That is more than the splitting, so the edge has been moved by something else, and no linear coefficient describes it. Close to Γ the band's branches part by 2αk, with α of 0.06 eV Å across [0 0 1] and next to nothing along it, which doesn't count as the edge's.", "Spins at the conduction edge: the band's two branches lie 5.9 meV apart. The edge lies 0.017 Å⁻¹ from Γ, where time reversal makes them meet, and 1.6 meV lower than the band there. Near Γ they part by 2αk, with a linear coefficient α of 0.17 eV Å across [0 0 1] and next to nothing along it. The spins circle round the point at right angles to k, in Rashba's pattern. Their component along any one axis makes up at most 50% of their squared length, with each direction of k weighted by its splitting squared. Rashba's pattern makes up 100% of the spins' squared length, with the same weights."]}, "run_times": {"this_property": ["r²SCAN single point, 2 runs (6 atoms): 4 s (50 k-points) and 7 s (192 k-points) on 4 vCPUs (AMD EPYC).", "r²SCAN single point with band energies, 4 runs (6 atoms, 144 k-points): from 7 s (bands at 19 k-points) to 13 s (bands at 21 k-points) on 4 vCPUs (AMD EPYC), summing to 40 s.", "r²SCAN+SOC single point with band energies (6 atoms, 72 k-points, with a search for the band edges over many further k-points): 34 s on 16 vCPUs (Intel Xeon).", "Together these used 12 vCPU-minutes."]}}